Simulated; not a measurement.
{"formula": "Sr2ZnPdO5", "space_group": "Cmc2_1", "property": "point defect", "of": {"defect": "Al on Zn's site"}, "method": {"name": "HSE06 supercell at one k-point, with the atoms held where r²SCAN left them after a search in PBEsol, and corrected for its size", "program": "VASP 6.6.1, with our DFT code for the band gap and the permittivities, and pydefect 0.10.1 for the correction"}, "notes": ["Charges from +1 to −1 were calculated, in a supercell of 90 atoms whose images lie 10.3 Å apart. There, at one mean-value k-point, away from Γ, VASP relaxed ten defect structures with PBEsol, and then, with r²SCAN, the best at each charge that the defect held. A relaxation stops, often at its first step in the second functional, once it is predicted to gain under 4 meV more in the first or 8 meV in the second, and that gain is counted. One that runs out of steps may have up to 50 meV left. The size correction (after Kumagai and Oba) uses a static permittivity of 12.5 to 17.6 by axis.", "Only the nearest neighbours are listed, so longer bonds may be left out.", "The remaining notes are on the crystal's structure and ground state.", "The gap of an oxide of Zn, Cd, In or tetravalent Sn in r²SCAN is often half the real one."], "structure": {"cell": {"a": 3.28, "b": 14.184, "c": 10.296}, "sites": [["Sr", "4a", 0, 0.0998, 0], ["Sr", "4a", 0, 0.1297, 0.3717], ["Zn", "4a", 0, 0.4496, 0.2193], ["Pd", "4a", 0, 0.2174, 0.6521], ["O", "4a", 0, 0.0723, 0.6232], ["O", "4a", 0, 0.2745, 0.0289], ["O", "4a", 0, 0.2989, 0.2735], ["O", "4a", 0, 0.358, 0.678], ["O", "4a", 0, 0.4989, 0.3881]], "relaxed_in": "r²SCAN", "starting_structure": "a calculated one from the Alexandria database"}, "values": {"host_band_gap_eV": 1.92, "stable_charges": [1, 0], "transition_levels": [{"charges": "+1/0", "above_valence_band_eV": 1.42, "below_conduction_band_eV": 0.5}]}, "ground_state": {"method": "r²SCAN", "program": "our DFT code", "energy_above_hull_meV_per_atom": 63, "magnetic_order": "none"}, "notes_on_the_results": {"notes": ["VASP then ran HSE06 on three of the defect's structures and on the perfect cell, with the atoms held. Those are the states that were stable in r²SCAN or might become so, and the hybrid hasn't tested any other charge. The valence-band top is the perfect cell's highest level, moved by r²SCAN's step from its k-point to the true top, and the gap of 1.9 eV is HSE06's by our DFT code.", "As the Fermi level rises through the gap, the defect's charge goes from +1 to 0. (+1/0) lies 1.42 eV above the valence-band top and 0.50 eV below the conduction-band bottom. No negative state was found to be stable in the gap (though the crossing (0/−1) lies only 0.25 eV inside the conduction band).", "Counting from the valence-band top, the study from r²SCAN's energies, in the same gap, has (+1/0) at 1.41 eV. Not all of that study's levels are settled.", "At a charge of +1, it has 4 O at 1.72 to 1.89 Å, where Zn had 4 O at 1.87 to 2.21 Å. At a charge of 0, with one unpaired electron and 58% of the atoms' spin on two Pd, it has 4 O at 1.73 to 1.86 Å, where Zn had 4 O at 1.87 to 2.21 Å, and lies 0.3 Å off the site.", "This method has missed carriers that trap themselves on low-spin Co in its oxides, so it may miss one on Pd here, and a level near a band edge may in truth be deeper. Not every starting structure settled in the search for a distortion that traps an electron at a charge of +1, so a lower state at a charge of 0 may have been missed. At a charge of −1 the extra electrons spread widely from each of the search's usual starting structures that settled in PBEsol, whose conduction band lies too low. So four distorted starting structures were relaxed again at a k-point where that band lies 0.17 eV higher. None gave a settled structure with those electrons localised in the gap. A DX centre isn't ruled out."], "on_the_method": {"known_error": "Twenty donors' levels were 0.13 eV from measured ones on average, but the eight deeper than 0.1 eV were 0.3 off and the worst 1.2."}}, "run_times": {"this_property": ["Our DFT code, r²SCAN single point (18 atoms, 81 k-points): 49 s on 4 vCPUs (Intel Xeon).", "Our DFT code, HSE06 single point with band energies (18 atoms, 80 k-points, bands at 4 k-points): 2.2 min on 16 vCPUs (AMD EPYC).", "Our DFT code, r²SCAN single point with band energies (18 atoms, 80 k-points, bands at 4 k-points): 23 s on 4 vCPUs (Intel Xeon).", "Our DFT code, r²SCAN DFPT Γ-point phonons, permittivity and Born charges with their ground state (18 atoms, 120 k-points, further k-points of its own for the field's response): 76 s on 16 vCPUs (AMD EPYC).", "pydefect, finite-size charge corrections, 18 runs: 2 to 3 s each on 4 vCPUs, summing to 39 s.", "Its runs, timed or not, include those on the perfect crystal, and the semilocal search for the defect's structures."]}}